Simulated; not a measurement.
{"formula": "SmAuBi2", "space_group": "P4/nmm", "property": "plasma frequency and Fermi velocity", "method": {"name": "r²SCAN+rVV10", "program": "Our DFT code and BoltzTraP2 26.3.1", "known_error": "In our tests on 28 metals, its plasma frequencies missed the measured ones by 13% in the median and were mostly too high, most of all in the magnets Fe and FeSn, at 1.7 and 2.6 times the measured."}, "notes": ["BoltzTraP2 interpolated the bands from 605 irreducible k-points. The sums over the Fermi surface are at 300 K, without spin–orbit coupling. The plasma frequency is Drude's, unscreened. All electrons are taken to have one mean free path λ, which isn't calculated. Correlations that make electrons heavier are left out.", "The remaining notes are on the crystal's structure and ground state.", "Sm is calculated as trivalent, with its 4f electrons held in the core, so their moment and levels are left out. Its PAW file is pslibrary's, regenerated with an added f projector that was set by agreement with VASP.", "The ground state's values with spin–orbit coupling are our DFT code's without it, plus the changes that VASP finds in r²SCAN, since our DFT code can't add it with our PAW files that hold 4f electrons in the core."], "structure": {"origin_choice": 2, "cell": {"a": 4.596, "c": 9.901}, "sites": [["Sm", "2c", 0.25, 0.25, 0.2354], ["Au", "2a", 0.75, 0.25, 0], ["Bi", "2b", 0.75, 0.25, 0.5], ["Bi", "2c", 0.25, 0.25, 0.8102]], "relaxed_in": "r²SCAN+rVV10", "starting_structure": "a calculated one from the Materials Project"}, "values": {"plasma_frequency_eV": 4.79, "rms_fermi_velocity_1e5_m_per_s": 8.55, "resistivity_times_mean_free_path_1e-16_ohm_m2": 20.6, "lowest_plasma_frequency_eV": 3.51, "highest_plasma_frequency_eV": 5.32, "resistivity_times_mean_free_path_along_best_axis_1e-16_ohm_m2": 17.8, "resistivity_times_mean_free_path_along_worst_axis_1e-16_ohm_m2": 29.6}, "ground_state": {"method": "r²SCAN+rVV10", "program": "our DFT code", "energy_above_hull_meV_per_atom": 54, "magnetic_order_without_4f_moments": "none"}, "notes_on_the_results": {"notes": ["The plasma frequency is 5.32 eV in the ab plane and 3.51 along c, with a root mean square of 4.79. On their own k-mesh, these sums have 0.31 states per eV and atom at the Fermi level.", "The resistivity times λ is 17.8 × 10⁻¹⁶ Ω m² in the ab plane and 29.6 along c, with a harmonic mean of 20.6."]}, "run_times": {"this_property": ["Our DFT code, r²SCAN+rVV10 single point with band energies (8 atoms, 216 k-points, bands at 50 k-points): 19 s on 4 vCPUs (AMD EPYC).", "Our DFT code, r²SCAN+rVV10 single point with band energies, 6 runs (8 atoms, 216 k-points): from 11 s (bands at 105 k-points) to 18 s (bands at 605 k-points) on 16 vCPUs (AMD EPYC), summing to 91 s.", "BoltzTraP2, band interpolation and Boltzmann transport, 4 runs (8 atoms, 5 bands): from 9 s (105 irreducible k-points) to 15 s (50 irreducible k-points) on 4 vCPUs (Intel Xeon), summing to 43 s.", "Together these used 28 vCPU-minutes."]}}